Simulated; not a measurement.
{"formula": "PdPt7Si2", "space_group": "I4/mmm", "property": "optical response and colour of a metal", "method": {"name": "r²SCAN", "program": "dft", "known_error": "In our tests on 21 metals, its reflectance near 633 nm missed the measured one by 4 percentage points in the median, but by 19 to 28 in copper, TiN and AuAl₂, and in an earlier test by 38 in VN."}, "notes": ["The spectrum is that of independent particles, without local fields or spin–orbit coupling. The free electrons' damping isn't calculated, but taken as 0.1 eV. The transitions between bands are smeared by 0.1 eV, and their lifetimes, which would smooth peaks and dips, are left out.", "A reflectance is a flat surface's at normal incidence, and the colour is that of its mirror reflection in daylight. They and ε are means over polarisations. The film is free-standing and has that mean ε, and the sunlight is AM1.5G. The sphere is far smaller than the wavelength, and a value for a range is a mean over photon energy.", "The lowest plasmon is taken as the first energy at which ε₁ rises through zero with an ε₂ under 2, or under 5 if that zero is sharp. The strongest peak of energy loss can lie far higher. Over 8 eV ε₁ often grazes zero, so the plasmon can be many eV wide, and another zero could have counted. Its energy hasn't been tested against measurement."], "values": {"unscreened_plasma_energy_of_free_electrons_eV": 5.11, "least_unscreened_plasma_energy_over_polarisations_eV": 3.85, "polarisation_of_plasmon_and_onset": "across c", "lowest_plasmon_eV": 18.66, "interband_onset_eV": null, "reflectance_percent": {"450 nm": 53, "550 nm": 56, "633 nm": 62, "650 nm": 63}, "permittivity_at_633_nm": {"ε1": -8.0, "ε2": 18}, "interband_ε2": {"0.5 eV": 93, "0.75 eV": 58, "1 eV": 39, "1.25 eV": 29, "1.5 eV": 26, "2 eV": 17, "3 eV": 14, "5 eV": 6.4}, "plasmonic_quality_−ε1/ε2_at_633_nm": 0.45, "colour_CIELAB": {"L*": 80, "a*": 3, "b*": 4, "C*": 5}, "sunlight_absorbed_by_an_opaque_piece_percent": 34, "daylight_through_a_10_nm_film_percent": 26, "width_of_hyperbolic_range_eV": 0.0, "absorption_of_a_small_sphere_in_water_um2_per_um3": {"400 to 700 nm": 16, "700 to 1350 nm": 4.3}, "mean_interband_ε2_from_800_to_2500_nm": 45}, "structure": {"cell": {"a": 3.943, "c": 19.759}, "sites": [["Pd", "2a", 0, 0, 0], ["Pt", "2b", 0, 0, 0.5], ["Pt", "4d", 0, 0.5, 0.25], ["Pt", "8g", 0, 0.5, 0.1045], ["Si", "4e", 0, 0, 0.3249]], "relaxed_in": "r²SCAN", "starting_structure": "a guess, made by putting other elements into another crystal's structure, and relaxing or resizing it with learned potentials"}, "ground_state": {"method": "r²SCAN", "program": "dft", "energy_above_hull_meV_per_atom": 0, "magnetic_order": "none"}, "notes_on_the_results": {"notes": ["The free electrons' plasma energy is 5.11 eV (5.6 across c and 3.9 along c). The plasmon is given for light polarised across c, where the crystal conducts best. That polarisation's ε₁ first rises through zero at 6.85 eV, but with an ε₂ of 4.7 that is too damped to count as a plasmon. With such a loss a zero counts only if its width is under a fifth of its energy, and this one's width is 5.44 eV. The lowest zero that is sharp, or has little loss, is the plasmon at 18.66 eV.", "For light polarised across c, the ε₂ of the transitions between bands is already over 1 at 0.3 eV, the lowest energy that is looked at, so no onset is given. A clear window, in which it stays under 1 just above the plasmon, is looked for only where the plasmon lies under 5 eV.", "At 633 nm, by axis, ε is −11 + 19i across c and −2.8 + 16i along c. Depending on the polarisation, it reflects 66% across c and 54% along c, a contrast of 12 points.", "The absorption of a small sphere of it in water has no strong, clear peak between 0.5 and 5 eV, but rises to 72 μm² per μm³ by 5 eV. The sphere's plasmon needs ε₁ near −3.5 and a small ε₂.", "From 5.69 eV to 6.53 eV, ε₁ is negative for one polarisation and positive for another, and that is the widest of several such stretches. But to count as hyperbolic it has to be larger in size than ε₂ in both, and no such range is 0.05 eV wide. Within that stretch it comes nearest at 5.90 eV, where ε is −0.42 + 5.6i across c and 0.42 + 5.5i along c."]}, "run_times": {"this_property": ["r²SCAN single point with independent-particle optics (10 atoms, 512 k-points, 165 bands, k·p interpolation between the k-points): 2.7 min on 4 vCPUs (AMD EPYC)."]}}